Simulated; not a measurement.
{"formula": "Ba2YGaTe5", "space_group": "Cmc2_1", "property": "an insulator's gap by GW with its levels iterated, and r²SCAN's screening held", "method": {"name": "evGW₀, starting from the crystal as relaxed in r²SCAN+rVV10", "program": "VASP 6.6.1; our DFT code", "as_run": ["evGW₀, by VASP on top of our DFT code's G₀W₀, on the structure that r²SCAN+rVV10 relaxed in our DFT code, without spin–orbit coupling or phonons. The levels in G are iterated, while the orbitals and the screening stay r²SCAN's."], "by_quantity": ["band gap, least direct gap: evGW₀"], "in_general": "The quasiparticle levels are put back into the Green's function until they reproduce themselves, while the orbitals and the screening stay r²SCAN's. That suits s and p semiconductors, and fails where r²SCAN's bands are poor. Spin–orbit coupling and phonons are left out. On nine simple solids it missed measured gaps, with phonons' effect removed, by 0.1 eV on average and 0.4 at worst. Our DFT code calculates the first step and VASP the further cycles. Our own scripts extrapolate the first step in plane waves and k-points, add the cycles' change, and interpolate onto denser bands."}, "notes": ["evGW₀, by VASP on top of our DFT code's G₀W₀, on the structure that r²SCAN+rVV10 relaxed in our DFT code, without spin–orbit coupling or phonons. The levels in G are iterated, while the orbitals and the screening stay r²SCAN's."], "values": {"band_gap_by_evGW₀_in_eV": 1.6, "least_direct_gap_by_evGW₀_in_eV": 1.6}, "structure": {"cell": {"a": 4.467, "b": 20.16, "c": 14.149}, "sites": [["Ba", "4a", 0, 0.1215, 0], ["Ba", "4a", 0, 0.1268, 0.3612], ["Y", "4a", 0, 0.204, 0.6625], ["Ga", "4a", 0, 0.4405, 0.2609], ["Te", "4a", 0, 0.0439, 0.653], ["Te", "4a", 0, 0.2969, 0.0175], ["Te", "4a", 0, 0.3126, 0.3168], ["Te", "4a", 0, 0.3518, 0.6795], ["Te", "4a", 0, 0.4984, 0.9207]], "relaxed_in": "r²SCAN+rVV10", "starting_structure": "a measured one from the Crystallography Open Database"}, "notes_on_the_results": {"notes": ["Band gap by evGW₀: 1.60 eV, direct, at Γ.", "Between the two edge states r²SCAN gives a gap of 0.72 eV, one step of GW from it gives 1.48 and evGW₀ gives 1.60.", "One step keeps only the share Z of the correction, 0.77 at the top and 0.78 at the bottom, and iterating the levels restores part of the rest.", "Convergence: the first step is our DFT code's, extrapolated in its k-mesh and basis, with a remainder that is fitted to higher cutoffs in small cells. What the cycles add to it is VASP's, on 3 k-points with the screening cut off at 100 eV. The numerical error is about ±0.09 eV, its largest part from the first step's extrapolations.", "Spin–orbit coupling narrows r²SCAN's gap by 0.23 eV, which isn't included."], "on_the_method": {"caveats": ["The numerical error is about ±0.09 eV, its largest part from the first step's extrapolations."], "uncertainty_of_the_calculation": {"band gap": "0.09 eV"}}}, "run_times": {"this_calculation": ["Our DFT code, G₀W₀@r²SCAN quasiparticle energies with their ground state, 3 runs (18 atoms): from 78 s (5 k-points, 1,571 bands, 100 eV screening cutoff) to 2.7 min (10 k-points, 1,571 bands, 100 eV screening cutoff) on 16 vCPUs, summing to 5.8 min.", "Our DFT code, G₀W₀@r²SCAN quasiparticle energies with their ground state (18 atoms, 3 k-points, 1,571 bands, 100 eV screening cutoff): 3.5 min on 4 vCPUs (Intel Xeon).", "Our DFT code, G₀W₀@r²SCAN quasiparticle energies with their ground state, 3 runs (18 atoms): from 2.7 min (24 k-points, 1,571 bands, 100 eV screening cutoff) to 10 min (3 k-points, 6,197 bands, 260 eV screening cutoff) on 60 vCPUs, summing to 16 min.", "Our DFT code, r²SCAN+rVV10 single point with band energies, 2 runs (18 atoms, 40 k-points): 11 s (bands at 3 k-points) and 21 s (bands at 5 k-points) on 16 vCPUs.", "Our DFT code, r²SCAN single point (18 atoms, 20 k-points): 29 s on 4 vCPUs (AMD EPYC).", "Our DFT code, r²SCAN single point (18 atoms, 81 k-points): 22 s on 16 vCPUs (AMD EPYC).", "Our DFT code, r²SCAN single point with band energies, 2 runs (18 atoms, 40 k-points): 23 s (bands at 16 k-points) and 54 s (bands at 66 k-points) on 16 vCPUs (AMD EPYC).", "Our DFT code, r²SCAN single point with band energies (18 atoms, 40 k-points, bands at 1 k-point): 81 s on 4 vCPUs (Intel Xeon).", "Our DFT code, r²SCAN+SOC single point with band energies (18 atoms, 24 k-points, with a search for the band edges over many further k-points): 57 s on 16 vCPUs (AMD EPYC)."]}}